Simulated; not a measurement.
{"formula": "Pd4Ag7Au", "space_group": "P-1", "property": "plasma frequency and Fermi velocity", "method": {"name": "r²SCAN", "program": "The DFT code and BoltzTraP2 26.3.1", "known_error": "In our tests on 28 metals, its plasma frequencies missed the measured ones by 13% in the median and were mostly too high, most of all in the magnets Fe and FeSn, at 1.7 and 2.6 times the measured."}, "notes": ["BoltzTraP2 interpolated the bands from 13796 irreducible k-points. The sums over the Fermi surface are at 300 K, without spin–orbit coupling. The plasma frequency is Drude's, unscreened. All electrons are taken to have one mean free path λ, which isn't calculated. Correlations that make electrons heavier are left out."], "structure": {"cell": {"a": 4.928, "b": 5.728, "c": 7.508, "alpha": 79.35, "beta": 71.29, "gamma": 90.01}, "sites": [["Pd", "2i", -0.0003, 0.3338, 0.6683], ["Pd", "2i", 0.5002, 0.9158, 0.3343], ["Ag", "1a", 0, 0, 0], ["Ag", "2i", 0.0037, 0.8357, 0.6625], ["Ag", "2i", 0.495, 0.4163, 0.3369], ["Ag", "2i", 0.4977, 0.7521, 0.0015], ["Au", "1c", 0, 0.5, 0]], "relaxed_in": "r²SCAN", "starting_structure": "a calculated one from the Alexandria database"}, "values": {"plasma_frequency_eV": 5.69, "rms_fermi_velocity_1e5_m_per_s": 8.34, "resistivity_times_mean_free_path_1e-16_ohm_m2": 13.3, "lowest_plasma_frequency_eV": 5.29, "highest_plasma_frequency_eV": 6.04, "resistivity_times_mean_free_path_along_best_axis_1e-16_ohm_m2": 12.2, "resistivity_times_mean_free_path_along_worst_axis_1e-16_ohm_m2": 14.9}, "ground_state": {"method": "r²SCAN", "program": "dft", "energy_above_hull_meV_per_atom": 9, "magnetic_order": "none"}, "notes_on_the_results": {"notes": ["The plasma frequency is 6.04 eV at 21° from [01−1], 5.72 at 8° from the normal to the bc plane and 5.29 at 8° from [011], with a root mean square of 5.69. On their own k-mesh, these sums have 0.29 states per eV and atom at the Fermi level.", "The resistivity times λ is 12.2 × 10⁻¹⁶ Ω m² at 17° from [1−11], 13.1 at 27° from [11−1] and 14.9 at 11° from [011], with a harmonic mean of 13.3."]}, "run_times": {"this_property": ["r²SCAN single point with band energies, 30 runs (12 atoms, 240 k-points): from 24 s (bands at 320 k-points) to 1.9 min (bands at 763 k-points) on 16 vCPUs, summing to 20 min.", "BoltzTraP2, band interpolation and Boltzmann transport, 3 runs (12 atoms, 5 bands): from 9 s (196 irreducible k-points) to 15 s (1,410 irreducible k-points) on 4 vCPUs (Intel Xeon), summing to 33 s.", "BoltzTraP2, band interpolation and Boltzmann transport, 2 runs (12 atoms, 5 bands): 62 s (4,578 irreducible k-points) and 9.2 min (13,796 irreducible k-points) on 32 vCPUs.", "Together these used 11 vCPU-hours."]}}